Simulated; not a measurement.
{"formula": "Sr2Pt6SiP", "space_group": "R-3m", "property": "orbital make-up of the electronic states", "method": {"name": "r²SCAN, with Löwdin's projections of the states", "program": "our DFT code", "known_error": "In our tests on 61 crystals, our DFT code and VASP agreed within 0.05 eV on a centre and 1 point on a share nine times in ten, but another choice of orbitals often changes a share by 10 to 60% of itself, and typically moves a centre by 0.1 eV, or by 0.3 for an early metal's d and 0.7 for a metal's p."}, "notes": ["Our DFT code projects the states on free atoms' orbitals, made orthogonal by Löwdin's method, and our own script averages over energy, so counts and shares are approximate.", "A shell's centre is the mean energy of the middle 80% of its filled states, over all its element's atoms, and its marks are the means around their 10% and 90% points. Its count includes its share of the bonds, so a formally empty shell has one too.", "Energies are from the Fermi level, and states are counted down to −12 eV, or −17 for Si 3p and P 3p. A shell may have gaps between its marks, so its centre is a mean and needn't be a level. Weight in a distant band can pull a mark far out, and the centre too.", "Densities of states are of both spins, and are converged to about 5%, except beside narrow peaks and in dips. Those at the Fermi level are averaged over about 0.1 eV, so beside a steep edge they take in its tail.", "The rest of the states lies in shells that aren't named, such as most elements' outer s, or in no orbital, as between the atoms. Most metals' empty p shells aren't projected on, so their neighbours' counts and shares take in part of that weight.", "The empty d shell of Sr is projected on for the shares, and not for the counts.", "The d shell of Sr is wide enough to take in part of the neighbours' states, so its weight at the Fermi level can be too high.", "These states are calculated without spin–orbit coupling, which would split Pt 5d."], "structure": {"cell": {"a": 6.515, "c": 16.121}, "sites": [["Sr", "6c", 0, 0, 0.288], ["Pt", "18h", 0.1395, 0.8605, 0.1134], ["Si", "3a", 0, 0, 0], ["P", "3b", 0, 0, 0.5]], "relaxed_in": "r²SCAN", "starting_structure": "a calculated one from the Alexandria database"}, "values": {"filled_shells": {"Pt 5d": {"electrons_per_atom": 9.1, "centre_eV": -3.45, "lower_mark_eV": -5.7, "upper_mark_eV": -1.6}, "Si 3p": {"electrons_per_atom": 3.0, "centre_eV": -4.45, "lower_mark_eV": -7.4, "upper_mark_eV": -1.3}, "P 3p": {"electrons_per_atom": 3.7, "centre_eV": -5.5, "lower_mark_eV": -8.1, "upper_mark_eV": -1.3}}, "states_at_the_fermi_level_per_eV_per_atom": 0.35, "mean_states_per_eV_per_atom_in_ranges_from_the_fermi_level": {"−1.5 to 0 eV": 0.36, "−0.3 to 0 eV": 0.28, "0 to 0.3 eV": 0.34, "0 to 1.5 eV": 0.36}, "shares_at_the_fermi_level_percent": {"Pt 5d": 44, "Sr 4d": 13, "Si 3p": 11, "P 3p": 4, "the rest": 28}, "states_at_the_fermi_level_per_eV_per_atom_of_its_element": {"Sr 4d": 0.23, "Pt 5d": 0.25, "Si 3p": 0.36, "P 3p": 0.14}}, "ground_state": {"method": "r²SCAN", "program": "our DFT code", "energy_above_hull_meV_per_atom": 34, "magnetic_order": "none"}, "notes_on_the_results": {"notes": ["Within 1.5 eV of the Fermi level the density of states, per eV and atom and averaged over about 0.1 eV, is highest (0.84) at the lower end of that range. Within 1.5 eV of the Fermi level it is lowest (0.18) at −0.90 eV."]}, "run_times": {"this_property": ["Our DFT code, r²SCAN single point with density of states, 2 runs (10 atoms, 7×7×7 k-mesh, 13×13×13 k-mesh for the density of states): 21 to 23 s each on 16 vCPUs (AMD EPYC).", "Of these, the runs added for the analysis of the shells (methods run: r²SCAN) used 6.1 vCPU-minutes.", "Of these, the runs added for the analysis of the Fermi level (methods run: r²SCAN) used 5.6 vCPU-minutes.", "A calculation may also rest on runs that weren't added for it."]}}